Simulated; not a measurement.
{"formula": "YMgFe", "space_group": "C2/m", "property": "electric field gradients and quadrupole couplings", "method": {"name": "r²SCAN", "program": "dft", "known_error": "In our tests on 74 crystals, none a known magnet or with a U, 83 quadrupole couplings lay typically 10% from the measured ones, but small ones can be far off, and in four salts with nearly degenerate d orbitals Fe's Mössbauer splittings were mostly 1.6 to 3 times too large."}, "notes": ["The gradients are for atoms at rest. Vzz is the tensor's principal value of largest size. A coupling is the size of eQVzz/h, for the isotope's tabulated quadrupole moment Q (Stone, IAEA, INDC(NDS)-0833, 2021).", "The gradients are those of the magnetic state, whose order, uneven filling of the orbitals or slight distortion can give a site a gradient or an asymmetry that the structure's symmetry forbids. Where it makes a site's atoms differ, the largest is given. An NQR line leaves out the hyperfine field of that order, which would split it.", "The remaining notes are on the crystal's structure and ground state.", "r²SCAN puts the magnetic metals Cr, Fe and Co too low in energy beside many of their compounds, so one that has been made can seem unstable, most of all where that element is among its competing phases.", "r²SCAN can give a metal moments that are too large, or that the real one lacks, and can choose the wrong order."], "caution": "Some of these results are doubtful; see the notes after them.", "structure": {"cell": {"a": 13.077, "b": 3.782, "c": 5.483, "beta": 98.05}, "sites": [["Y", "4i", 0.1343, 0, 0.3292], ["Mg", "4i", 0.4182, 0, 0.1924], ["Fe", "4i", 0.2301, 0, 0.8738]], "relaxed_in": "r²SCAN", "starting_structure": "a calculated one from the Alexandria database"}, "values": {"sites": {"Y": {"Vzz_1e21_V_per_m2": -3.18, "asymmetry": 0.73}, "Mg": {"Vzz_1e21_V_per_m2": -0.99, "asymmetry": 0.8, "Vzz_axis": "towards a neighbouring Fe", "isotope": "25Mg", "quadrupole_coupling_size_MHz": 4.78, "highest_NQR_line_MHz": 1.31}, "Fe": {"Vzz_1e21_V_per_m2": 1.76, "asymmetry": 0.07}}}, "ground_state": {"method": "r²SCAN", "program": "dft", "energy_above_hull_meV_per_atom": 157, "magnetic_order": "ferromagnetic"}, "notes_on_the_results": {"notes": ["At Y and Fe, a coarser mesh of k-points may change the gradient by up to a quarter, or by 0.04 × 10²¹ V/m² where it is small.", "Where the asymmetry is near 1, Vzz's sign and axis say little."]}, "run_times": {"this_property": ["r²SCAN single point with electric field gradients, 2 runs (6 atoms, spin-polarised): 75 s (1,440 k-points) and 2.4 min (3,300 k-points) on 16 vCPUs (Intel Xeon)."]}}